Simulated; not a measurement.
{"formula": "Hf4CoSi", "space_group": "P4/mcc", "property": "electric field gradients and quadrupole couplings", "method": {"name": "r²SCAN", "program": "dft", "known_error": "In our tests on 74 crystals, none a known magnet or with a U, 83 quadrupole couplings lay typically 10% from the measured ones, but small ones can be far off, and in four salts with nearly degenerate d orbitals Fe's Mössbauer splittings were mostly 1.6 to 3 times too large."}, "notes": ["The gradients are for atoms at rest. Vzz is the tensor's principal value of largest size. A coupling is the size of eQVzz/h, for the isotope's tabulated quadrupole moment Q (Stone, IAEA, INDC(NDS)-0833, 2021).", "Spin–orbit coupling is left out, which can move the gradients at and beside Hf. In our tests it moved some heavy elements' by next to nothing, and Bi's in Bi₂Se₃ by over half.", "The gradients are those of the magnetic state, whose order, uneven filling of the orbitals or slight distortion can give a site a gradient or an asymmetry that the structure's symmetry forbids. Where it makes a site's atoms differ, the largest is given. An NQR line leaves out the hyperfine field of that order, which would split it.", "The remaining notes are on the crystal's structure and ground state.", "r²SCAN puts the magnetic metals Cr, Fe and Co too low in energy beside many of their compounds, so one that has been made can seem unstable, most of all where that element is among its competing phases."], "caution": "Some of these results are doubtful; see the notes after them.", "structure": {"cell": {"a": 6.431, "c": 5.29}, "sites": [["Hf", "8m", 0.1547, 0.328, 0], ["Co", "2a", 0, 0, 0.25], ["Si", "2c", 0.5, 0.5, 0.25]], "relaxed_in": "r²SCAN", "starting_structure": "a calculated one from the Alexandria database"}, "values": {"sites": {"Hf": {"Vzz_1e21_V_per_m2": 11.1, "asymmetry": 0.42, "isotope": "177Hf", "quadrupole_coupling_size_MHz": 907, "highest_NQR_line_MHz": 191}, "Co": {"Vzz_1e21_V_per_m2": -3.04, "asymmetry": 0.0, "Vzz_axis": "along c (towards a neighbouring Co)", "isotope": "59Co", "quadrupole_coupling_size_MHz": 30.9, "highest_NQR_line_MHz": 6.61}, "Si": {"Vzz_1e21_V_per_m2": 4.65, "asymmetry": 0.0}}}, "ground_state": {"method": "r²SCAN", "program": "dft", "energy_above_hull_meV_per_atom": 83, "magnetic_order": "antiferromagnetic", "kind_of_order_is_decided_in_this_method": false}, "notes_on_the_results": {"notes": ["By Löwdin's projections, Co's d orbitals hold 7.90 electrons, and dxy + dx²−y² − (dxz + dyz)/2 − dz² is +0.03, with z along the axis of Vzz. These counts move charge from anions to cations, so they compare only between sites with like neighbours, and to about 0.03 electron. A positive imbalance makes Vzz more positive, but uneven p orbitals, which aren't counted, often outweigh it.", "At Hf and Si, a coarser mesh of k-points may change the gradient by up to a quarter, or by 0.04 × 10²¹ V/m² where it is small.", "The remaining notes are on the crystal's structure and ground state.", "The magnetic order is undecided, since the lowest states are too close to rank with confidence. DFT often gives a metal weak moments that the real one lacks, so this one's may not be real."]}, "run_times": {"this_property": ["r²SCAN single point with electric field gradients, 2 runs (24 atoms, spin-polarised): 1.9 min (192 k-points) and 2.0 min (400 k-points) on 16 vCPUs (Intel Xeon).", "r²SCAN single point (24 atoms, 192 k-points, spin-polarised): 2.5 min on 16 vCPUs (Intel Xeon).", "Together these used 1.7 vCPU-hours."]}}